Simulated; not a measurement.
{"formula": "HgRuBr6", "space_group": "C2/m", "property": "electric field gradients and quadrupole couplings", "method": {"name": "r²SCAN+rVV10", "program": "dft", "known_error": "These runs use the DFT code's usual PAW data, as the ground state did."}, "notes": ["The gradients are for atoms at rest. Vzz is the tensor's principal value of largest size. A coupling is the size of eQVzz/h, for the isotope's tabulated quadrupole moment Q (Stone, IAEA, INDC(NDS)-0833, 2021). A site's number counts its element's sites in the structure's order.", "Spin–orbit coupling is left out, which can move the gradients at and beside Hg. In our tests it moved some heavy elements' by next to nothing, and Bi's in Bi₂Se₃ by over half.", "We haven't compared a gradient at Hg with measurement, so the known error doesn't cover it.", "The gradients are those of the magnetic state, whose order, uneven filling of the orbitals or slight distortion can give a site a gradient or an asymmetry that the structure's symmetry forbids. Where it makes a site's atoms differ, the largest is given. An NQR line leaves out the hyperfine field of that order, which would split it.", "The gradient at Ru depends on how its open d shell is filled, which spin–orbit coupling, left out here, can change. In our tests on four salts of Fe with nearly degenerate d orbitals, the splittings were mostly 1.6 to 3 times too large.", "The remaining notes are on the crystal's structure and ground state.", "Without a U, the gap in r²SCAN+rVV10 of a compound with moments on an open d shell can be several times too narrow.", "The magnetic orders were compared without spin–orbit coupling, which is strong on Ru, and can change which is lowest.", "r²SCAN+rVV10 can choose the wrong magnetic order, or give one to a crystal that really has none."], "values": {"sites": {"Hg": {"Vzz_1e21_V_per_m2": 37.1, "asymmetry": 0.27, "Vzz_axis": "at 90° to its shortest bond (to Br)", "isotope": "201Hg", "quadrupole_coupling_size_MHz": 347, "highest_NQR_line_MHz": 176}, "Ru": {"Vzz_1e21_V_per_m2": 12.1, "asymmetry": 0.04, "isotope": "101Ru", "quadrupole_coupling_size_MHz": 134, "highest_NQR_line_MHz": 40.3}, "Br1": {"Vzz_1e21_V_per_m2": 37.3, "asymmetry": 0.05, "isotope": "79Br", "quadrupole_coupling_size_MHz": 279, "highest_NQR_line_MHz": 139}, "Br2": {"Vzz_1e21_V_per_m2": -33.5, "asymmetry": 0.73, "isotope": "79Br", "quadrupole_coupling_size_MHz": 250, "highest_NQR_line_MHz": 136}}}, "structure": {"cell": {"a": 6.803, "b": 10.929, "c": 6.664, "beta": 110.66}, "sites": [["Hg", "2a", 0, 0, 0], ["Ru", "2d", 0, 0.5, 0.5], ["Br", "4i", 0.2763, 0, 0.7143], ["Br", "8j", 0.2252, 0.3378, 0.7374]], "relaxed_in": "r²SCAN+rVV10", "starting_structure": "a calculated one from the Alexandria database"}, "ground_state": {"method": "r²SCAN+rVV10", "program": "dft", "energy_above_hull_meV_per_atom": 16, "magnetic_order": "antiferromagnetic"}, "run_times": {"this_property": ["r²SCAN+rVV10 single point with electric field gradients (16 atoms, 90 k-points, spin-polarised): 40 s on 16 vCPUs (Intel Xeon)."]}}